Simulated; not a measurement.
{"formula": "ZnIn3AsSe4", "space_group": "P1", "property": "Seebeck coefficient against doping and temperature", "of": {"carriers": "electrons"}, "method": {"name": "Boltzmann equation at a constant relaxation time, on HSE06's bands with spin–orbit coupling, as our own script fitted them to its levels and r²SCAN's", "program": "The DFT code and BoltzTraP2 26.3.1", "known_error": "In our only tests with gaps over 1 eV in r²SCAN, on three oxides and TiCoSb, whose gaps reach 2.2 eV, it fell short of all 14 measured coefficients, typically by a third."}, "notes": ["BoltzTraP2 interpolated the bands from 501 k-points that symmetry leaves distinct, and misses further points near the edges by about 1 meV.", "Each mass is that of one parabolic band with as many electrons and the same conductivity or Seebeck coefficient.", "The values without an axis are for grains of all orientations side by side. In so low a symmetry the axes are the conductivity's principal ones, which are found anew at each doping and temperature.", "While one sign of carrier conducts, the coefficient depends on how the relaxation time changes with energy, and not on its length. The second set of values has scattering in proportion to the density of states, which in doped crystals missed measurements by more, nearly always falling short, and sometimes had the wrong sign.", "The highest power factor is sought among the dopings of 10¹⁷ to 10²¹ per cm³ that give the coefficient the carriers' own sign, and leave the Fermi level within 0.5 eV of the gap.", "Doping only moves the Fermi level in the static crystal's bands, which is crude at 10²¹ per cm³. Phonon drag and polarons are left out, and whether the crystal can be so doped or so heated isn't calculated.", "The remaining notes are on the crystal's structure and ground state.", "The gap in r²SCAN+rVV10 is typically 20 to 30% too narrow, by our tests."], "caution": "Some of these results are doubtful; see the notes after them.", "values": {"net_doping_per_cm3": [1e+18, 1e+19, 1e+20, 1e+21], "seebeck_coefficient_microvolt_per_K": {"300 K": [-235, -83, -23, null], "600 K": [-325, -148, -46, null], "900 K": [-382, -196, -69, null]}, "seebeck_coefficient_with_scattering_by_density_of_states_microvolt_per_K": {"300 K": [-185, -48, -4, null], "600 K": [-269, -97, -9, null], "900 K": [-320, -137, -17, null]}, "seebeck_coefficient_by_axis_microvolt_per_K": {"best conducting": {"300 K": [-235, -83, -23, null], "600 K": [-326, -148, -46, null], "900 K": [-382, -196, -69, null]}, "second": {"300 K": [-235, -83, -23, null], "600 K": [-326, -148, -46, null], "900 K": [-382, -196, -69, null]}, "third": {"300 K": [-235, -83, -22, null], "600 K": [-325, -148, -45, null], "900 K": [-382, -195, -68, null]}}, "conductivity_over_relaxation_time_1e18_per_ohm_m_s": {"300 K": [0.2, 1.9, 13, null], "600 K": [0.19, 1.8, 12, null], "900 K": [0.17, 1.6, 12, null]}, "conductivity_over_relaxation_time_by_axis_1e18_per_ohm_m_s": {"best conducting": {"300 K": [0.22, 2.0, 13, null], "600 K": [0.2, 1.9, 13, null], "900 K": [0.18, 1.7, 13, null]}, "second": {"300 K": [0.2, 1.8, 12, null], "600 K": [0.18, 1.7, 12, null], "900 K": [0.17, 1.6, 12, null]}, "third": {"300 K": [0.2, 1.8, 12, null], "600 K": [0.18, 1.7, 12, null], "900 K": [0.16, 1.6, 11, null]}}, "undoped_seebeck_coefficient_microvolt_per_K": {"900 K": -595}, "undoped_seebeck_coefficient_with_scattering_by_density_of_states_microvolt_per_K": {"900 K": -870}, "undoped_seebeck_coefficient_by_axis_microvolt_per_K": {"best conducting": {"900 K": -532}, "second": {"900 K": -626}, "third": {"900 K": -638}}, "undoped_conductivity_over_relaxation_time_1e18_per_ohm_m_s": {"900 K": 0.00028}, "undoped_conductivity_over_relaxation_time_by_axis_1e18_per_ohm_m_s": {"best conducting": {"900 K": 0.00031}, "second": {"900 K": 0.00027}, "third": {"900 K": 0.00026}}, "undoped_carriers_of_each_sign_per_cm3": {"900 K": 1300000000000000.0}, "fermi_level_above_the_conduction_band_bottom_eV": {"300 K": [0.0, 0.12, 0.46, null], "600 K": [-0.06, 0.1, 0.45, null], "900 K": [-0.15, 0.06, 0.43, null]}, "conductivity_mass_in_electron_masses": {"300 K": [0.14, 0.15, 0.22, null], "600 K": [0.15, 0.16, 0.23, null], "900 K": [0.16, 0.17, 0.24, null]}, "seebeck_mass_in_electron_masses": {"300 K": [0.13, 0.13, 0.16, null], "600 K": [0.13, 0.14, 0.17, null], "900 K": [0.14, 0.14, 0.17, null]}, "highest_power_factor_over_relaxation_time_1e10_W_per_m_K2_s": {"300 K": 1.4, "600 K": 3.9, "900 K": 6.9}, "doping_at_that_power_factor_per_cm3": {"300 K": 4e+18, "600 K": 1e+19, "900 K": 2e+19}, "seebeck_coefficient_at_that_power_factor_microvolt_per_K": {"300 K": -132, "600 K": -136, "900 K": -139}, "gap_of_these_bands_eV": 1.56}, "structure": {"cell": {"a": 5.804, "b": 7.1, "c": 7.135, "alpha": 80.23, "beta": 66.01, "gamma": 66.07}, "sites": [["Zn", "1a", 0, 0, 0], ["In", "1a", 0.4169, 0.3847, 0.8057], ["In", "1a", 0.6292, 0.5931, 0.1942], ["In", "1a", 0.823, 0.7948, 0.5971], ["As", "1a", 0.4395, 0.711, 0.9032], ["Se", "1a", 0.0752, 0.2676, 0.1227], ["Se", "1a", 0.2693, 0.462, 0.488], ["Se", "1a", 0.6455, 0.9208, 0.2978], ["Se", "1a", 0.9034, 0.0997, 0.6841]], "relaxed_in": "r²SCAN+rVV10", "starting_structure": "a calculated one from the Materials Project"}, "ground_state": {"method": "r²SCAN+rVV10", "program": "dft", "energy_above_hull_meV_per_atom": 6, "magnetic_order": "none"}, "notes_on_the_results": {"notes": ["The bands are r²SCAN's, corrected by a fit to HSE06's own levels at 44 k-points. Near the edges the fit misses a point that is left out of it by about 2 meV, on average.", "The bands have a gap of 1.56 eV, against a gap of 1.19 eV in r²SCAN with spin–orbit coupling.", "Within 0.3 eV of their bottom, the conduction bands have minima at Γ (one valley).", "The undoped values hang on the gap, and the coefficient above all on the assumption that electrons and holes have the same relaxation time. At 900 K they hold only for a perfect crystal, since a real one's defects can outnumber so few carriers. At 900 K the coefficient can be tens of μV/K off, since the sums count no state over 18 kT from the Fermi level. At 300 and 600 K the gap is too wide for the sums to give them.", "A null Seebeck coefficient at one doping is where the Fermi level would lie over 0.5 eV beyond the gap, which wasn't calculated."]}, "run_times": {"this_property": ["r²SCAN single point (9 atoms, 48 k-points): 21 s on 4 vCPUs (AMD EPYC).", "r²SCAN single point (9 atoms, 210 k-points): 20 s on 16 vCPUs (AMD EPYC).", "r²SCAN single point with band energies (9 atoms, 48 k-points, bands at 160 k-points): 19 s on 16 vCPUs (AMD EPYC).", "r²SCAN single point with band energies (9 atoms, 48 k-points, bands at 7 k-points): 21 s on 4 vCPUs (AMD EPYC).", "r²SCAN+SOC single point with band energies, 6 runs (9 atoms, 48 k-points): from 15 s (bands at 14 k-points) to 68 s (bands at 101 k-points) on 16 vCPUs, summing to 5.2 min.", "Gaussian-process model of a hybrid's correction to the bands, 3 runs: 3 s each on 4 vCPUs (AMD EPYC), summing to 9 s.", "HSE06+SOC single point with band energies, 3 runs (9 atoms, 3×3×3 k-mesh, light settings): from 2.6 min (bands at 12 k-points) to 4.3 min (bands at 9 k-points) on 16 vCPUs, summing to 11 min.", "BoltzTraP2, band interpolation and Boltzmann transport (9 atoms, 10 bands, 501 irreducible k-points): 8 s on 4 vCPUs (AMD EPYC).", "BoltzTraP2, band interpolation and search for valleys (9 atoms, 10 bands, 501 irreducible k-points): 6 s on 4 vCPUs (AMD EPYC).", "Together these used 4.6 vCPU-hours."]}}